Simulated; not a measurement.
{"formula": "Ca2CeS4", "space_group": "Pbam", "property": "refractive index and optical absorption", "method": {"name": "r²SCAN by independent particles, moved to HSE06's gap, without excitons, local fields, phonons or spin–orbit coupling", "program": "dft", "known_error": "In our tests on 54 crystals with direct gaps over 1.2 eV, it missed the refractive index measured below the gap by 3% on average, while Abbe numbers were about a quarter too high, and absorption near the edge was often only half the measured."}, "notes": ["r²SCAN misplaces the f levels of Ce, so the transitions from or to them are unreliable.", "The onsets share the error of HSE06's gap. In our three tests on gaps that end in an empty f level, HSE06 without spin–orbit coupling lay 0 to 1.1 eV above the measured optical gap.", "Coordinates of k are in the reciprocal axes of the conventional cell.", "The remaining notes are on the crystal's structure and ground state.", "r²SCAN leaves the 4f electron of trivalent Ce at the Fermi level, which can make an insulator a metal. A partly filled 4f shell has several states in r²SCAN, and a calculation can end in one that is up to 0.1 eV per atom above the lowest.", "The gap in r²SCAN is typically 20 to 30% too narrow, by our tests."], "caution": "Some of these results are doubtful; see the notes after them.", "structure": {"cell": {"a": 7.05, "b": 11.879, "c": 4.114}, "sites": [["Ca", "4g", 0.0847, 0.3159, 0], ["Ce", "2b", 0, 0, 0.5], ["S", "4g", 0.2476, 0.043, 0], ["S", "4h", 0.1371, 0.7892, 0.5]], "relaxed_in": "r²SCAN", "starting_structure": "a calculated one from the Alexandria database"}, "values": {"refractive_index_at_long_wavelengths": 2.4, "electronic_permittivity": 5.76, "refractive_index_at_589_nm": 2.65, "refractive_index_at_589_nm_by_polarisation": {"along a": 2.59, "along b": 2.7, "along c": 2.65}, "birefringence_at_long_wavelengths": 0.063, "birefringence_at_589_nm": 0.109, "abbe_number": null, "onset_of_direct_absorption_at_1_per_μm_eV": 2.47, "onset_above_band_gap_eV": 0.26, "onset_of_direct_absorption_at_10_per_μm_eV": 2.89, "direct_absorption_at_589_nm_per_μm": 0, "efficiency_of_an_ideal_solar_cell_0.5_μm_thick_by_direct_absorption_percent": 11.8}, "ground_state": {"method": "r²SCAN", "program": "dft", "energy_above_hull_meV_per_atom": 66, "magnetic_order": "none"}, "notes_on_the_results": {"notes": ["Every transition is moved up by 1.05 eV, which makes the least direct gap 2.36 eV, as in HSE06. The band gap in HSE06 is 2.21 eV, and without phonons nothing is absorbed between the two.", "The transition across r²SCAN's least direct gap, at a point near k = (0.12, 0.24, 0), is forbidden or nearly so: its Kane energy 2|p|²/m is under 0.01 eV. The first transition at that point whose mean Kane energy is 1 eV or more lies 2.61 eV higher.", "The polarisations' onsets lie close together: their spread, from where one reaches 1 per μm to where all do, is 0.01 eV.", "Up to 9 eV, the mean ε₂, smoothed by 0.1 eV, has peaks of 5.7 at 3.5 eV, 5.4 at 5.8 eV and 7.2 at 7.5 eV.", "The mean index rises by 0.4141 from 656 to 486 nm, for an Abbe number of 4.0, which doesn't count, since the crystal absorbs at or near those wavelengths.", "Sunlight (AM1.5G) offers 10.5 mA/cm² above the band gap of 2.21 eV, of which a film 500 nm thick on a mirror, with no reflection at its front, absorbs 6.7 by direct transitions. With only the radiative loss of a perfect absorber with that gap, a film's efficiency would be 11.8%.", "Spin–orbit coupling, which is left out, narrows the least direct gap by 0.07 eV, and may move the onsets by as much.", "The remaining notes are on the crystal's structure and ground state.", "Its Ce comes out tetravalent, with no moment, which is doubtful in a compound without N, O, F or Cl: in our tests Ce was trivalent in all 30 such compounds that had a gap and a measured structure, though most of their formulas ask for that. So the real crystal, if it exists, may have moments on Ce, and then a narrower gap or none, whatever the method's usual error."]}, "run_times": {"this_property": ["HSE06 single point with band energies (14 atoms, 48 k-points, bands at 1 k-point): 95 s on 16 vCPUs (AMD EPYC).", "r²SCAN single point with independent-particle optics (14 atoms, 60 k-points, 30-point k-mesh for the optics, 164 bands, k·p interpolation between the k-points): 2.0 min on 4 vCPUs (Intel Xeon).", "r²SCAN single point with independent-particle optics (14 atoms, 60 k-points, 1 k-point for the optics, 66 empty bands): 37 s on 4 vCPUs (Intel Xeon).", "Together these used 36 vCPU-minutes."]}}